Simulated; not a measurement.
{"formula": "Na3AmBi2", "space_group": "P-3m1", "property": "magnetic ground state among collinear orders", "method": {"name": "r²SCAN+rVV10", "program": "dft", "known_error": "On compounds of Ce, Yb and the actinides in our tests, it told rightly whether a magnet has a net moment or is an antiferromagnet in 29 of 41, and gave moments to 30 of 43 that have no magnetic order."}, "notes": ["The moments are spins alone, and a site's is that within a sphere whose radius is about 0.4 of its atom's shortest bond.", "The values with spin–orbit coupling rest on a further run, with no atom moved and the spins started along c. All the others leave it out.", "Nearly all the compounds of Am from which the hull is built are copies of like elements' compounds, so a missing competing phase is likelier than usual.", "A partly filled 5f shell has several states in r²SCAN, and a calculation can end in one that is up to 0.1 eV per atom above the lowest, with another gap and another ranking of the magnetic orders. In our tests, r²SCAN's volumes for metals with moments on americium ran from 4 to 15% too large. In our tests against measurement, r²SCAN bound trivalent americium too weakly, by about 0.8 eV for each Am atom, and tetravalent by 0.4. So it can make americium divalent where it really isn't.", "The moments on americium are the spins alone, without the orbital moment. In trivalent americium, the usual kind, the orbital moment cancels the spin, so americium may really have no moment.", "DFT can miss strong correlation in the 5f bands of americium, so the real states at the Fermi level may be quite different.", "r²SCAN+rVV10 can give a metal moments that are too large, or that the real one lacks, and can choose the wrong order."], "caution": "Some of these results are doubtful; see the notes after them.", "structure": {"cell": {"a": 5.144, "c": 7.522}, "sites": [["Na", "1a", 0, 0, 0], ["Na", "2d", "1/3", "2/3", 0.1748], ["Am", "1b", 0, 0, 0.5], ["Bi", "2d", "1/3", "2/3", 0.7193]], "relaxed_in": "r²SCAN+rVV10", "starting_structure": "a guess, made by putting other elements into another crystal's structure, with its cell estimated from like compounds, by learned potentials and a fit to DFT's volumes"}, "values": {"magnetic_order": "antiferromagnetic", "kind_of_order_is_decided_in_this_method": true, "net_moment_μB_per_formula_unit": 0.0, "site_moments_μB": {"Am": [6.56, -6.56], "Bi": [0.13, -0.13]}, "with_spin_orbit": {"sizes_of_spin_moments_μB": {"Am": 6.37}}, "without_it_on_the_same_k_points": {"sizes_of_spin_moments_μB": {"Am": 6.56}}, "list_of_orders": [{"order": "the ground state's order (spins opposed in none of the Am–Am pairs at 5.14 Å and all at 7.52 Å)", "energy_meV_per_magnetic_atom": -32}, {"order": "parallel spins", "energy_meV_per_magnetic_atom": 0}, {"order": "spins opposed in 2/3 of the Am–Am pairs at 5.14 Å and none at 7.52 Å", "energy_meV_per_magnetic_atom": 16.0}, {"order": "spins opposed in 2/3 of the Am–Am pairs at 5.14 Å and all at 7.52 Å", "energy_meV_per_magnetic_atom": 23}]}, "ground_state": {"method": "r²SCAN+rVV10", "program": "dft", "energy_above_hull_meV_per_atom": 38}, "notes_on_the_results": {"notes": ["By their coarse meshes of k-points, the list's energies can be several meV off.", "Spins are parallel out to 5.14 Å, and opposed in all of the Am–Am pairs at 7.52 Å and in none at 8.91 Å. The spins form alternating (001) layers, 7.5 Å apart.", "This is the lowest state found from four collinear starts. The list's distances and energies, per Am, are from rougher runs with fewer k-points, on the structure relaxed from parallel spins. With the full k-points, and relaxed only where that promised a gain, this state lies 28 meV per Am below parallel spins. Relaxing this order promised next to no gain, so its structure is the one to which the parallel start relaxed.", "Spin–orbit coupling takes the ground state's density of states at the Fermi level from 0.43 to 0.55 per eV per atom."]}}